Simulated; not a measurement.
{"formula": "CaCdSn2Se4", "space_group": "P2/m", "property": "point defect", "of": {"defect": "Li on Cd's site"}, "method": {"name": "r²SCAN+rVV10 supercell at one k-point, searched from several starting structures in PBEsol, corrected for its size, and set against HSE06's band edges", "program": "VASP 6.6.1, with our DFT code for the band edges and the permittivity, and pydefect 0.10.1 for the correction", "known_error": "Twenty-four acceptors' levels were 0.26 eV from measured ones on average, and mostly too deep; formation energies were 0.5 eV off for Schottky and Frenkel pairs, nearly all in halides, and a like calculation of neutral oxygen vacancies was 0.8 eV off; those tests had no host whose gap r²SCAN closes."}, "notes": ["Charges from +1 to −1 were calculated, in a supercell of 48 atoms whose images lie 11.0 Å apart. There, at one mean-value k-point, away from Γ, VASP relaxed nine defect structures with PBEsol, and then, with r²SCAN+rVV10, the best at each charge that the defect held. A relaxation stops, often at its first step in the second functional, once it is predicted to gain under 4 meV more in the first or 8 meV in the second, and that gain is counted. One that runs out of steps may have up to 50 meV left. The size correction (after Kumagai and Oba) uses a static permittivity of 91 to 124 by axis, from our DFT code's perturbation theory with r²SCAN. That functional gives this crystal next to no gap, so the permittivity is a rough one, from a coarse k-mesh that avoids the points of high symmetry, and with the response to a field in HSE06.", "The values leave out spin–orbit coupling."], "caution": "Some of these results are doubtful; see the notes after them.", "values": {"host_band_gap_eV": 0.27, "stable_charges": [0, -1], "transition_levels": [{"charges": "0/-1", "above_valence_band_eV": 0.0, "below_conduction_band_eV": 0.27, "kind": "shallow acceptor"}], "formation_energy_with_fermi_level_at_valence_band_top_eV": {"0": -0.17, "-1": -0.17}, "formation_energy_with_fermi_level_in_mid_gap_eV": -0.3, "growth_for_these_energies": {"favours_the_defect": "most", "chemical_potentials_from_elements_at_0_K_eV": {"Li": -1.82, "Cd": -0.82}, "in_equilibrium_with": ["the phases into which the crystal would decompose, in its place", "solid CdSe from the Materials Project", "solid SnSe from the Materials Project", "solid Li₂CdSnSe₄"]}}, "structure": {"cell": {"a": 7.232, "b": 4.174, "c": 7.271, "beta": 109.65}, "sites": [["Ca", "1a", 0, 0, 0], ["Cd", "1e", 0.5, 0.5, 0], ["Sn", "1f", 0, 0.5, 0.5], ["Sn", "1g", 0.5, 0, 0.5], ["Se", "2m", 0.2599, 0, 0.764], ["Se", "2n", 0.2494, 0.5, 0.2411]], "relaxed_in": "r²SCAN+rVV10", "starting_structure": "a calculated one from the Alexandria database"}, "ground_state": {"method": "r²SCAN+rVV10", "program": "our DFT code", "energy_above_hull_meV_per_atom": 81, "magnetic_order": "none"}, "notes_on_the_results": {"notes": ["Its formation energy is below zero at every Fermi level, so either the crystal takes up this defect in bulk, or a competing phase that would limit it isn't listed.", "Aligned by the mean electrostatic potential, HSE06's valence-band top lies 0.16 eV below r²SCAN+rVV10's, and its conduction-band bottom 0.14 eV above r²SCAN+rVV10's, whose bands overlap by 0.03 eV with the supercell's settings. Since its bands meet or nearly do, r²SCAN+rVV10's edges needn't be the same states as HSE06's, so whatever rests on them is rough. Unless it is said below, a deep level stays put while those edges move, so its depth changes by that edge's shift.", "The level (0/−1) is shallow: no deeper state of its hole was found by a search that began in PBEsol, and a hydrogen-like model with a calculated band mass of 0.33 free-electron masses binds it by under 0.01 eV.", "At a charge of −1, it has 6 Se at 2.85 to 2.95 Å, where Cd had 6 Se at 2.88 to 2.91 Å.", "These energies put the crystal 81 meV per atom above its competing phases of other formulas, so it is taken as level with them, which narrows the chemical potentials' range or fixes them.", "With the Fermi level at the valence-band top, the formation energy is 0.62 eV at a charge of +1. By these runs that charge is never stable, and in a larger cell the defect may not keep it.", "No growth is in equilibrium with so unstable a crystal. Its own atoms' chemical potentials are on average 0.08 eV higher than those that are used, and one element's may be many times that, which would shift the formation energies, but not the levels.", "With so narrow a gap in r²SCAN the bands are far from parabolic, so the band mass is rough, and so is a shallow level's depth. Only the nearest neighbours are listed, so longer bonds may be left out.", "The remaining notes are on the crystal's structure and ground state.", "The ground state's bands, in r²SCAN+rVV10, touch or overlap only slightly, and that functional can close a real gap."]}, "run_times": {"this_property": ["Our DFT code, r²SCAN single point, 2 runs (8 atoms): 12 s (48 k-points) and 30 s (200 k-points) on 4 vCPUs (Intel Xeon).", "Our DFT code, r²SCAN single point with band energies, 2 runs (8 atoms, 120 k-points): 12 s (bands at 193 k-points) and 49 s (bands at 951 k-points) on 16 vCPUs.", "Our DFT code, r²SCAN single point with band energies, 2 runs (8 atoms): 22 s (120 k-points, bands at 10 k-points) and 24 s (96 k-points, bands at 4 k-points) on 4 vCPUs (Intel Xeon).", "Our DFT code, HSE06 single point with band energies, 2 runs (8 atoms, 80 k-points): 1.9 min (bands at 2 k-points) and 3.8 min (bands at 5 k-points) on 16 vCPUs.", "Our DFT code, r²SCAN DFPT permittivity and Born charges with their ground state (8 atoms, 48 k-points): 2.9 min on 16 vCPUs (Intel Xeon).", "Our DFT code, HSE06 DFPT permittivity and Born charges with their ground state (8 atoms, 48 k-points): 14 min on 32 vCPUs (Intel Xeon).", "Our DFT code, r²SCAN DFPT Γ-point phonons with their ground state (8 atoms, 48 k-points): 8.3 min on 16 vCPUs (Intel Xeon).", "pydefect, finite-size charge corrections, 8 runs: 2 to 3 s each on 4 vCPUs (AMD EPYC), summing to 21 s.", "Its runs, timed or not, include those on the perfect crystal, and any on an element, but not those behind its hull of competing phases."]}}